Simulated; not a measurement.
{"formula": "Hf5N2", "space_group": "C2/c", "property": "pair of antisites", "of": {"defect": "Hf and N on each other's sites", "ends_as": "another defect, in which an exchanged atom lies far from the site that it was given", "charge": 0}, "method": {"name": "r²SCAN supercell, relaxed in a fixed cell", "program": "dft", "known_error": "It wasn't checked against measurement; in our tests larger cells changed it by up to 0.52 eV, and may change it by more where the two atoms aren't neighbours or leave their sites."}, "notes": ["Two nearby atoms of unlike elements, from among Hf and N, were exchanged in a supercell of 84 atoms that repeats every 11.6 Å, and all atoms were relaxed in the fixed cell.", "An element's sites are numbered in the order in which the structure lists them.", "The values leave out spin–orbit coupling."], "values": {"energy_to_exchange_two_nearby_atoms_eV": 8.49}, "structure": {"cell": {"a": 14.201, "b": 5.502, "c": 6.095, "beta": 104.47}, "sites": [["Hf", "4e", 0, 0.0885, 0.25], ["Hf", "8f", 0.1024, 0.4258, 0.9634], ["Hf", "8f", 0.2027, 0.0749, 0.6394], ["N", "8f", 0.1507, 0.2478, 0.3018]], "relaxed_in": "r²SCAN", "starting_structure": "a calculated one from the Alexandria database"}, "ground_state": {"method": "r²SCAN", "program": "dft", "energy_above_hull_meV_per_atom": 24, "magnetic_order": "none"}, "notes_on_the_results": {"notes": ["The cheapest pair that stays exchanged is Hf1–N (3.96 Å), whose exchange takes 8.49 eV.", "The exchanged N ends 2.2 Å from the site that it was given, so the energy is that of what the swap turns into, and not of a plain pair of antisites. The distances that shorten by 0.4 Å or more, to under 3.6 Å, are 2 Hf–Hf from 3.30 to 2.79 Å, 3 Hf–N from 3.26 to 2.16 Å, 1 Hf–N from 4.44 to 2.27 Å, 2 Hf–Hf from 4.29 to 3.30 Å, 1 Hf–N from 3.24 to 2.33 Å, 1 Hf–Hf from 4.37 to 3.46 Å and 6 more, which may include new bonds. In all, 1 N and 3 Hf move by 0.6 to 2.2 Å.", "A learned potential (PET-OMat) gave DFT its first guesses. It also pushed the atoms around this pair to look for other minima, and the lowest that it reached in that way led DFT to a higher form. Also relaxed: Hf2–N (4.32 Å), 0.14 eV higher; Hf1–N (3.96 Å) from a pushed guess, 0.19 eV higher; Hf2–N (4.30 Å), 0.27 eV higher; Hf3–N (3.95 Å) from its first guess, 0.27 eV higher; Hf2–N (3.94 Å), 0.38 eV higher; Hf2–N (3.98 Å), 0.38 eV higher; Hf1–N (4.29 Å), 0.44 eV higher; Hf3–N (4.39 Å) from its first guess, 0.48 eV higher; Hf3–N (3.95 Å) from a pushed guess, 0.62 eV higher; Hf3–N (4.20 Å) from its first guess, 0.78 eV higher; Hf3–N (4.20 Å) from a pushed guess, 0.86 eV higher; Hf3–N (4.39 Å) from a pushed guess, 1.07 eV higher. Part of that comparison is only on the relaxation's coarser k-points. Hf1–N (2.26 Å), Hf3–N (2.24 Å), Hf3–N (2.22 Å) and Hf2–N (2.23 Å) don't count, since on relaxing one of the two atoms goes back to its own site. But the exchange of Hf1–N (2.26 Å) then leaves another defect, with an atom of N 2.7 Å from the nearest N site. That takes only about 0.1 eV, on the relaxation's k-points and with no further check, so the crystal may disorder more easily than its swap suggests. Further pairs were relaxed only with that potential, which puts Hf3–N (3.97 Å) higher, though it can misrank them, but can't rule out Hf2–N (4.37 Å) and Hf2–N (3.87 Å). The relaxation kept any symmetry that the pair has, which may be all that stops its atoms from going back."]}, "run_times": {"this_property": ["The learned potential PET-OMat, relaxations of a supercell with an antisite pair, 2 runs (84 atoms): 26 s (4 defect positions) and 3.5 min (12 defect positions) on 16 vCPUs.", "r²SCAN relaxation in a fixed cell, 18 runs (84 atoms, 12 k-points): from 2.4 min (6 steps) to 18 min (19 steps) on 16 vCPUs, summing to 2.0 h.", "r²SCAN single point (14 atoms, 600 k-points): 1.8 min on 16 vCPUs (AMD EPYC).", "r²SCAN single point (14 atoms, 72 k-points): 11 s on 4 vCPUs (Intel Xeon 6975P-C).", "r²SCAN single point, 2 runs (84 atoms, 100 k-points): 13 min each on 32 vCPUs (Intel Xeon).", "Together these used 48 vCPU-hours.", "Its runs, timed or not, include those on the perfect crystal."]}}